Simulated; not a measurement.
{"formula": "Fr2NaAs", "space_group": "P6_3/mmc", "property": "electric field gradients and quadrupole couplings", "method": {"name": "r²SCAN+rVV10", "program": "dft", "known_error": "In our tests on 74 crystals, 83 quadrupole couplings of various elements lay typically 10% from the measured ones, and within 25% four times in five, though small ones can be far off."}, "notes": ["The gradients are for atoms at rest. Vzz is the tensor's principal value of largest size. A coupling is the size of eQVzz/h, for the isotope's tabulated quadrupole moment Q (Stone, IAEA, INDC(NDS)-0833, 2021).", "We haven't compared a gradient at Fr with measurement, so the known error doesn't cover it.", "The values leave out spin–orbit coupling.", "The remaining notes are on the crystal's structure and ground state.", "Nearly all the compounds of Fr from which the hull is built are copies of like elements' compounds, so a missing competing phase is likelier than usual.", "The ground state's two gaps alone don't show whether spin–orbit coupling has inverted the bands."], "caution": "The crystal's structure or ground state is in some doubt; see the notes after the results.", "structure": {"cell": {"a": 5.291, "c": 14.299}, "sites": [["Fr", "4f", "1/3", "2/3", 0.601], ["Na", "2b", 0, 0, 0.25], ["As", "2c", "1/3", "2/3", 0.25]], "relaxed_in": "r²SCAN+rVV10", "starting_structure": "a guess, made by putting other elements into another crystal's structure, with its cell estimated from like compounds, by learned potentials and a fit to DFT's volumes"}, "values": {"sites": {"Fr": {"Vzz_1e21_V_per_m2": 6.6, "asymmetry": 0.0}, "Na": {"Vzz_1e21_V_per_m2": 2.18, "asymmetry": 0.0, "isotope": "23Na", "quadrupole_coupling_size_MHz": 5.48, "highest_NQR_line_MHz": 2.74}, "As": {"Vzz_1e21_V_per_m2": 3.53, "asymmetry": 0.0, "Vzz_axis": "along c", "isotope": "75As", "quadrupole_coupling_size_MHz": 26.5, "highest_NQR_line_MHz": 13.3}}}, "ground_state": {"method": "r²SCAN+rVV10", "program": "dft", "energy_above_hull_meV_per_atom": 3, "magnetic_order": "none"}, "notes_on_the_results": {"notes": ["By Löwdin's projections, As's p orbital along the axis of Vzz holds 1.57 electrons, and the two across it 1.57 each on average. These counts move charge from anions to cations, so they compare only between sites with like neighbours, and to about 0.03 electron. In our tests an imbalance of under 0.2 electron followed the gradient poorly.", "The remaining notes are on the crystal's structure and ground state.", "In r²SCAN+rVV10, a gap as narrow as this crystal's is often half the real one, or less."]}, "run_times": {"this_property": ["r²SCAN+rVV10 single point with electric field gradients (8 atoms, 147 k-points): 28 s on 4 vCPUs (Intel Xeon).", "r²SCAN+rVV10 single point (8 atoms, 147 k-points): 21 s on 4 vCPUs (Intel Xeon).", "Together these used 3.3 vCPU-minutes."]}}